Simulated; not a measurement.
{"formula": "HoFeO3", "space_group": "Pnma", "property": "dielectric response", "method": {"name": "r²SCAN+U (U = 2.5 eV on Fe) finite displacements for the vibrations and the Born charges, by forces and Berry phases, and HSE06 perturbation theory for the electronic permittivity, at 0 K, in its magnetic order", "program": "our DFT code", "known_error": "In our tests of this method on magnetic insulators in which HSE06 gave a value, most of them with a U, the electronic permittivity was typically 5% from the measured one (12 crystals, whose mean errors reached 10%), and the static one typically 7% (15, many measured at room temperature, whose mean errors reached 21%), but no tested crystal had 4f in the core."}, "notes": ["Perturbation theory here doesn't take r²SCAN with spin, so the electronic permittivity is HSE06's, on the same structure.", "The indices and the reflectance, at normal incidence, hold well below the gap and above the vibrations, and the polarisability is by Clausius and Mossotti's relation. A single permittivity is a mean over directions, and the single index and the reflectance follow from the mean electronic permittivity. The principal indices are listed lowest first, and the birefringence is their spread.", "Tensors have x along a and y in the plane of a and b, and a Born tensor is that of the atom at its site's listed position, with a row for each direction of the field. An element's sites are numbered in the structure's order.", "The listed frequencies are harmonic, at Γ and transverse, with each degenerate set given once. Stability away from Γ wasn't calculated.", "The remaining notes are on the crystal's structure and ground state.", "Ho is calculated as trivalent, with its 4f electrons held in the core, so their moment and levels are left out. Its PAW file is pslibrary's, regenerated with an added f projector that was set by agreement with VASP.", "In our tests on oxides, the gap in r²SCAN with a U missed measured ones by 0.5 eV on average, and was about as often too wide as too narrow.", "r²SCAN+U can choose the wrong magnetic order, or give one to a crystal that really has none."], "structure": {"cell": {"a": 5.587, "b": 7.601, "c": 5.25}, "sites": [["Ho", "4c", 0.0707, 0.25, 0.4795], ["Fe", "4a", 0, 0, 0], ["O", "4c", 0.4574, 0.25, 0.6166], ["O", "8d", 0.1948, 0.5597, 0.6917]], "relaxed_in": "r²SCAN+U (U = 2.5 eV on Fe)", "starting_structure": "a measured one from the Crystallography Open Database"}, "values": {"static_permittivity": 23.5, "electronic_permittivity": 4.97, "ionic_permittivity": 18.5, "refractive_index": 2.23, "principal_refractive_indices": [2.2, 2.229, 2.256], "birefringence": 0.055, "reflectance_below_the_gap": 0.145, "electronic_polarisability_Å3_per_formula_unit": 7.57, "static_permittivity_tensor": [[21.7, 0, 0], [0, 25.0, 0], [0, 0, 23.7]], "electronic_permittivity_tensor": [[5.09, 0, 0], [0, 4.84, 0], [0, 0, 4.97]], "born_charges_e": [{"site": "Ho", "mean": 3.83, "tensor": [[3.96, 0, 0.19], [0, 3.56, 0], [0.23, 0, 3.96]]}, {"site": "Fe", "mean": 3.95, "tensor": [[4.07, -0.11, -0.05], [-0.14, 3.89, -0.16], [0.26, 0.28, 3.87]]}, {"site": "O1", "mean": -2.6, "tensor": [[-2.12, 0, -0.44], [0, -3.14, 0], [-0.3, 0, -2.55]]}, {"site": "O2", "mean": -2.59, "tensor": [[-2.95, 0.18, 0.46], [0.19, -2.16, -0.03], [0.46, -0.07, -2.64]]}], "infrared_active_frequencies_cm-1": [102, 115, 154, 168, 177, 196, 241, 258, 266, 287, 300, 313, 322, 337, 348, 360, 362, 418, 443, 500, 524, 530, 532, 546, 562], "permittivity_that_each_adds": [0.05, 0.09, 3.23, 0.06, 1.88, 0.15, 2.0, 2.12, 1.65, 0.88, 0.02, 0.13, 2.77, 0.0, 0.01, 0.45, 1.45, 0.74, 0.41, 0.02, 0.02, 0.19, 0.13, 0.0, 0.09], "other_optical_frequencies_cm-1": [78, 110, 113, 120, 134, 137, 163, 163, 204, 240, 257, 270, 310, 319, 324, 344, 361, 365, 372, 425, 428, 434, 436, 474, 488, 498, 504, 532, 552, 607, 632, 654], "highest_polar_longitudinal_frequency_cm-1": 671}, "measured": ["Measured: size of the birefringence 0.042 (orthorhombic perovskite, at 633 nm)."], "ground_state": {"method": "r²SCAN+U", "program": "our DFT code", "energy_above_hull_meV_per_atom": 0, "magnetic_order_without_4f_moments": "antiferromagnetic"}, "notes_on_the_results": {"notes": ["Of the 18.5 that the ions add to the mean permittivity, 3.23 comes from the vibration at 154 cm⁻¹ (kinetic energy 55% O, 27% Ho and 18% Fe), 2.77 from that at 322 cm⁻¹ (52% Fe and 47% O) and 2.12 from that at 258 cm⁻¹ (72% Fe and 25% O). The polar vibrations' mean frequency, weighted by what each adds and taken over inverse squares, is 227 cm⁻¹.", "The lowest optical vibration's kinetic energy is 79% Ho and 13% O, and the highest one's 100% O.", "The structure's symmetry forbids piezoelectricity.", "For comparison, the crystal was relaxed again and calculated wholly in PBEsol, with a U of 3.5 eV on Fe. Its volume there is 1.0% smaller. Its gap on the k-mesh is then 2.03 eV. That gives a mean electronic permittivity of 6.40 and a static one of 26.7, with the lowest vibration at 73 cm⁻¹. That relaxation, and any run in PBEsol with phonons or Berry phases, count in this record's times, but not in its values."]}, "run_times": {"this_property": ["Our DFT code, r²SCAN+U finite-difference Γ-point phonons with their ground state (20 atoms, 72 k-points, spin-polarised): 19 min on 16 vCPUs (Intel Xeon).", "Our DFT code, r²SCAN+U single point with Berry-phase polarisation, 18 runs (20 atoms, 144 k-points, spin-polarised): 22 s to 1.8 min each on 16 vCPUs, summing to 11 min.", "Our DFT code, HSE06 single point (20 atoms, 24 k-points, spin-polarised): 2.3 min on 16 vCPUs (Intel Xeon).", "Our DFT code, HSE06 DFPT permittivity and Born charges with their ground state (20 atoms, 24 k-points, spin-polarised): 17 min on 32 vCPUs (Intel Xeon).", "Our DFT code, PBEsol+U single point (20 atoms, 54 k-points, spin-polarised): 25 s on 4 vCPUs (AMD EPYC).", "Our DFT code, PBEsol+U single point (20 atoms, 200 k-points, spin-polarised): 25 s on 16 vCPUs (AMD EPYC).", "Our DFT code, PBEsol+U relaxation (20 atoms, 54 k-points, spin-polarised, 6 steps): 48 s on 16 vCPUs (AMD EPYC).", "Our DFT code, PBEsol+U single point with band energies, 2 runs (20 atoms, 200 k-points, spin-polarised): 28 s (bands at 5 k-points) and 39 s (bands at 101 k-points) on 16 vCPUs (AMD EPYC).", "Our DFT code, PBEsol+U DFPT Γ-point phonons, permittivity and Born charges with their ground state (20 atoms, 72 k-points, 288-point k-mesh for the field's response in a reduced basis, spin-polarised): 18 min on 16 vCPUs (AMD EPYC).", "Together these used 23 vCPU-hours."]}}